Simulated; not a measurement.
{"formula": "Zn2VN3", "space_group": "Cmc2_1", "property": "point defect", "of": {"defect": "Mo on V's site"}, "method": {"name": "HSE06 supercell at one k-point, with the atoms held where r²SCAN left them after a search in PBEsol, and corrected for its size", "program": "VASP 6.6.1, with our DFT code for the band gap and the permittivities, and pydefect 0.10.1 for the correction"}, "notes": ["Charges from +1 to −1 were calculated, in a supercell of 72 atoms whose images lie 9.5 Å apart. There, at one mean-value k-point, away from Γ, VASP relaxed ten defect structures with PBEsol, and then, with r²SCAN, the best at each charge that the defect held. A relaxation stops, often at its first step in the second functional, once it is predicted to gain under 4 meV more in the first or 8 meV in the second, and that gain is counted. One that runs out of steps may have up to 50 meV left. The size correction (after Kumagai and Oba) uses a static permittivity of 14.6 to 17.3 by axis.", "Only the nearest neighbours are listed, so longer bonds may be left out.", "The remaining notes are on the crystal's structure and ground state.", "The gap in r²SCAN is typically 20 to 30% too narrow, by our tests."], "caution": "Some of these results are doubtful; see the notes after them.", "values": {"host_band_gap_eV": 2.35, "stable_charges": [1, 0], "further_charges_may_be_stable": true, "transition_levels": [{"charges": "+1/0", "above_valence_band_eV": 2.23, "below_conduction_band_eV": 0.12}]}, "structure": {"cell": {"a": 9.475, "b": 5.555, "c": 5.225}, "sites": [["Zn", "8b", 0.1665, 0.1642, 0], ["V", "4a", 0, 0.337, 0.4885], ["N", "4a", 0, 0.3548, 0.8453], ["N", "8b", 0.1524, 0.1803, 0.3869]], "relaxed_in": "r²SCAN", "starting_structure": "a calculated one from the Materials Project"}, "ground_state": {"method": "r²SCAN", "program": "our DFT code", "energy_above_hull_meV_per_atom": 0, "magnetic_order": "none"}, "notes_on_the_results": {"notes": ["VASP then ran HSE06 on two of the defect's structures and on the perfect cell, with the atoms held. Those are the states that were stable in r²SCAN or might become so, with any other spin that lay lowest in PBEsol but that neither of the two could hold, and the hybrid hasn't tested any other charge. The valence-band top is the perfect cell's highest level, moved by r²SCAN's step from its k-point to the true top, and the gap of 2.3 eV is HSE06's by our DFT code.", "As the Fermi level rises through the gap, the defect's charge goes from +1 to 0. (+1/0) lies 2.23 eV above the valence-band top and 0.12 eV below the conduction-band bottom. No negative state was found to be stable in the gap (but no starting structure put a second electron into the first one's distortion).", "Counting from the valence-band top, the study from r²SCAN's energies, in the same gap, has (+1/0) at 2.27 eV. That study's energy at a charge of 0 isn't plain r²SCAN's, whose self-interaction tends to spread a carrier. The trapped electron's energy is taken from its orbital, as calculated in the same structure without that carrier. Not all of that study's levels are settled.", "At a charge of +1, it has 4 N at 1.82 to 1.90 Å, where V had 4 N at 1.77 to 1.87 Å. At a charge of 0, with one unpaired electron and 59% of the atoms' spin on one Mo and one V, it has 4 N at 1.85 to 1.95 Å, where V had 4 N at 1.77 to 1.87 Å.", "Where Mo has a partly filled d or f shell, its levels are less sure, since its structures and spins come from semilocal functionals, and a hybrid too can misplace such a shell. At a charge of −1 the extra electrons spread widely from each of the search's usual starting structures that settled in PBEsol, whose conduction band lies too low. So four distorted starting structures were relaxed again at a k-point where that band lies 0.26 eV higher. None gave a settled structure with those electrons localised in the gap. A DX centre isn't ruled out."], "on_the_method": {"known_error": "Twenty donors' levels were 0.13 eV from measured ones on average, but the eight deeper than 0.1 eV were 0.3 off and the worst 1.2."}}, "run_times": {"this_property": ["Our DFT code, r²SCAN single point (12 atoms, 72 k-points): 14 s on 4 vCPUs (Intel Xeon).", "Our DFT code, HSE06 single point with band energies (12 atoms, 5×5×5 k-mesh, bands at 5 k-points): 86 s on 16 vCPUs (AMD EPYC).", "Our DFT code, r²SCAN single point with band energies (12 atoms, 126 k-points, bands at 4 k-points): 11 s on 4 vCPUs (Intel Xeon 6975P-C).", "Our DFT code, r²SCAN DFPT Γ-point phonons, permittivity and Born charges with their ground state (12 atoms, 5×5×5 k-mesh, further k-points of its own for the field's response): 2.1 min on 4 vCPUs (Intel Xeon 6975P-C).", "pydefect, finite-size charge corrections, 14 runs: 2 to 3 s each on 4 vCPUs, summing to 33 s.", "Its runs, timed or not, include those on the perfect crystal, and the semilocal search for the defect's structures."]}}